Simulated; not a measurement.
{"formula": "Rb3KNa2Bi2", "space_group": "P3m1", "property": "band gap", "method": {"name": "HSE06, without phonons or spin–orbit coupling, but for the values that name the coupling", "program": "dft", "known_error": "In our tests on 27 semiconductors to which it gave under 1 eV, HSE06 missed the measured gap by 0.2 eV on average."}, "notes": ["The change that spin–orbit coupling makes to the gap is from HSE06 made self-consistent with it.", "In our tests on 16 gaps under 4 eV, HSE06 with the coupling was 0.2 eV narrower than measured on average, and it can be 1 eV narrower in an ionic crystal."], "caution": "Some of these results are doubtful; see the notes after them.", "values": {"band_gap_eV": 0.38, "gap_type": "direct", "valence_top_at": "Γ", "conduction_bottom_at": "Γ", "least_direct_gap_eV": 0.38, "band_gap_with_spin_orbit_eV": 0.0}, "structure": {"cell": {"a": 5.76, "c": 11.579}, "sites": [["Rb", "1a", 0, 0, 0], ["Rb", "1a", 0, 0, 0.3299], ["Rb", "1b", "1/3", "2/3", 0.503], ["K", "1b", "1/3", "2/3", 0.8302], ["Na", "1c", "2/3", "1/3", 0.1619], ["Na", "1c", "2/3", "1/3", 0.6754], ["Bi", "1a", 0, 0, 0.6708], ["Bi", "1b", "1/3", "2/3", 0.1628]], "relaxed_in": "r²SCAN+rVV10", "starting_structure": "a calculated one from the Open Quantum Materials Database"}, "ground_state": {"method": "r²SCAN+rVV10", "program": "dft", "energy_above_hull_meV_per_atom": 3, "band_gap_eV": 0.31, "band_gap_with_spin_orbit_eV": 0.0, "magnetic_order": "none"}, "notes_on_the_results": {"notes": ["With the coupling, any gap is under 0.05 eV."]}, "run_times": {"this_property": ["HSE06 single point with band energies, 3 runs (8 atoms): from 13 s (18 k-points, bands at 2 k-points) to 50 s (75 k-points, bands at 5 k-points) on 16 vCPUs (Intel Xeon), summing to 85 s.", "HSE06+SOC single point with band energies (8 atoms, 36 k-points, bands at 2 k-points): 4.2 min on 16 vCPUs (Intel Xeon).", "Together these used 90 vCPU-minutes."]}}